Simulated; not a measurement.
{"formula": "Tl3ScPu2S6", "space_group": "C2/m", "property": "orbital make-up of the electronic states", "method": {"name": "r²SCAN+rVV10, with Löwdin's projections of the states", "program": "our DFT code", "known_error": "In our tests on 61 crystals, our DFT code and VASP agreed within 0.05 eV on a centre and 1 point on a share nine times in ten, but another choice of orbitals often changes a share by 10 to 60% of itself, and typically moves a centre by 0.1 eV, or by 0.3 for an early metal's d and 0.7 for a metal's p."}, "notes": ["Our DFT code projects the states on free atoms' orbitals, made orthogonal by Löwdin's method, and our own script averages over energy, so counts and shares are approximate.", "A shell's centre is the mean energy of the middle 80% of its filled states, over all its element's atoms, and its marks are the means around their 10% and 90% points. Its count includes its share of the bonds, so a formally empty shell has one too.", "Energies are from the valence-band top, and states are counted down to −12 eV, or −17 for Tl 6s, Tl 6p, Sc 3d, Pu 6d and S 3p. A shell may have gaps between its marks, so its centre is a mean and needn't be a level. Weight in a distant band can pull a mark far out, and the centre too.", "In reality the 5f states of Pu are much changed by spin–orbit coupling and by correlation, which are left out, so their figures are only a rough guide.", "The shares of the highest filled and the lowest empty state are means over any states that are degenerate with them. Those within 0.3 eV can differ, since a flatter band nearby can outweigh that state.", "The rest of the states lies in shells that aren't named, such as most elements' outer s, or in no orbital, as between the atoms. Most metals' empty p shells aren't projected on, so their neighbours' counts and shares take in part of that weight.", "The d shells of Sc and Pu are wide enough to take in part of the neighbours' states, so their weight in the filled states can be too high.", "These states are calculated without spin–orbit coupling, which would split Tl 6p.", "The remaining notes are on the crystal's structure and ground state.", "A partly filled 5f shell has several states in r²SCAN, and a calculation can end in one that is up to 0.1 eV per atom above the lowest, with another gap and another ranking of the magnetic orders.", "r²SCAN puts the filled 5f levels of plutonium too high and the empty ones too low, so the real gap may be much wider than r²SCAN's.", "With spin–orbit coupling a gap in r²SCAN+rVV10 is usually too narrow, so it needn't be nearer the real one than the gap without.", "r²SCAN+rVV10 can choose the wrong magnetic order, or give one to a crystal that really has none."], "caution": "The crystal's structure or ground state is in some doubt; see the notes after the results.", "structure": {"cell": {"a": 6.937, "b": 11.973, "c": 7.73, "beta": 107.27}, "sites": [["Tl", "2a", 0, 0, 0], ["Tl", "4g", 0, 0.3304, 0], ["Sc", "2d", 0, 0.5, 0.5], ["Pu", "4h", 0, 0.1663, 0.5], ["S", "4i", 0.2516, 0, 0.7011], ["S", "8j", 0.223, 0.3424, 0.6959]], "relaxed_in": "r²SCAN+rVV10", "starting_structure": "a calculated one from the Alexandria database"}, "values": {"filled_shells": {"Tl 6s": {"electrons_per_atom": 1.9, "centre_eV": -4.89, "lower_mark_eV": -6.6, "upper_mark_eV": -1.7}, "Tl 6p": {"electrons_per_atom": 0.9, "centre_eV": null, "lower_mark_eV": null, "upper_mark_eV": -2.3}, "Sc 3d": {"electrons_per_atom": 1.6, "centre_eV": null, "lower_mark_eV": null, "upper_mark_eV": -1.6}, "Pu 6d": {"electrons_per_atom": 2.0, "centre_eV": null, "lower_mark_eV": null, "upper_mark_eV": -2.1}, "Pu 5f": {"electrons_per_atom": 5.3, "centre_eV": -0.62, "lower_mark_eV": -2.1, "upper_mark_eV": -0.1}, "S 3p": {"electrons_per_atom": 4.6, "centre_eV": -2.95, "lower_mark_eV": -4.6, "upper_mark_eV": -1.7}}, "shares_within_0.3_eV_of_the_valence_band_top_percent": {"Pu 5f": 92, "S 3p": 5, "Pu 6d": 1, "Sc 3d": 1, "Tl 6p": 1, "the rest": 1}, "shares_within_0.3_eV_of_the_conduction_band_bottom_percent": {"Pu 5f": 83, "S 3p": 6, "Tl 6p": 4, "Sc 3d": 3, "Pu 6d": 2, "the rest": 2}, "shares_of_the_highest_filled_state_percent": {"Pu 5f": 92, "S 3p": 6, "Pu 6d": 1, "the rest": 1}, "shares_of_the_lowest_empty_state_percent": {"Pu 5f": 83, "Tl 6p": 7, "S 3p": 4, "Sc 3d": 2, "Pu 6d": 2, "the rest": 2}}, "ground_state": {"method": "r²SCAN+rVV10", "program": "our DFT code", "energy_above_hull_meV_per_atom": 9, "magnetic_order": "antiferromagnetic"}, "notes_on_the_results": {"notes": ["Part of Tl 6p lies far down, among the s bands, which pull its lower mark down to −12.7 eV, and can pull its centre too, which comes out at −5.04 eV, so neither is given as a value.", "Part of Sc 3d lies far down, among the s bands, which pull its lower mark down to −9.1 eV, and can pull its centre too, which comes out at −3.19 eV, so neither is given as a value.", "Part of Pu 6d lies far down, among the s bands, which pull its lower mark down to −12.9 eV, and can pull its centre too, which comes out at −5.31 eV, so neither is given as a value.", "The remaining notes are on the crystal's structure and ground state.", "The ground state's moments on plutonium are the spins alone, without the orbital moments that spin–orbit coupling brings. The real moments on plutonium, and their order, may be quite different, or they may vanish.", "In its magnetic order, a distortion shifts atoms by up to 0.02 Å, which is averaged out in the structure that is given.", "The ground state's band edges weren't searched for again with spin–orbit coupling, so its gap with that may be too wide."]}, "run_times": {"this_property": ["Our DFT code, r²SCAN+rVV10 single point with density of states (48 atoms, 4×4×4 k-mesh, 6×6×6 k-mesh for the density of states, spin-polarised): 22 min on 16 vCPUs (Intel Xeon)."]}}